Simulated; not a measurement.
{"material": "amorphous SiO₂/largely crystalline HfO₂ with an oxide layer of 75% Ac and 25% Ga", "family": "dipole layers between amorphous silica and largely crystalline hafnia", "design": {"dopant": "Ac", "codopant": "Ga", "share": 25}, "added_cations_1e14_per_cm2": {"Ac": 5.44, "Ga": 1.81}, "method": "Learned potentials made this structure. NEP89 quenched the two films, and PET-MAD relaxed them, and then, with every mass set to 25 u, melted the middle of the stack at 5000 K, held it at 3200 K for 4.5 ps, cooled it to 1400 K in 9 ps and then to 100 K, and relaxed it. r²SCAN at 500 eV (PAW, Γ point, dipole correction) then relaxed it for up to 12 steps, towards 0.12 eV/Å. Atoms tagged 0 stayed where the potentials put them, and those tagged 2 moved as one body. The undoped stacks' and crystalline oxides' values were calculated beforehand in the DFT code, with the same PAW files. A threshold shift is the vacuum step of a blank, which is the same stack with a layer of HfO₂, less this stack's.", "check_against_measurements": "This method missed its check: for six elements, differences between mean shifts were 0.32 V off, where 0.25 was allowed and predicting no change gives 0.44. That supports a large change's direction, and not its size. The other quantities are unchecked. No measured shift was compared for Ac. No measured shift was compared for Ga.", "limits": "There is no silicon channel, gate metal or fixed charge, and the layer was put at the interface by hand. The potentials have no explicit long-range electrostatics. PET-MAD's energies favour large dipoles more than r²SCAN's do, so it probably exaggerates differences between layers. The slab's free faces can set its gap. The melt's height is fixed by an assumed volume for each oxide, which the added thickness mostly repeats.", "note": "This is one small glass. Its step scatters from glass to glass by 0.6 to 1.2 V, depending on the layer, so only the mean of many is a prediction. A state's shares are as the DFT code divides it among the atoms, and another division would give other shares.", "zero_of_the_shifts": "The blank only adds HfO₂ to HfO₂, which should shift nothing, yet its vacuum step lies 0.26 ± 0.05 V from that of the stack with no layer, for an unknown cause. So the zero of these shifts is unsure by about that much, and those from the blank were mostly more negative than the measured ones.", "threshold_shift_of_all_cells_V": {"mean": -0.491, "standard_error": 0.072, "cells": 126, "mean_from_the_stack_with_no_layer": -0.238}, "r2SCAN": {"vacuum_step_hafnia_less_silica_eV": -0.496, "slab_gap_eV": 3.654, "highest_filled_state_shares": {"O": 0.93, "Si": 0.01, "Hf": 0.0, "Ga": 0.0, "Ac": 0.05}, "lowest_empty_state_shares": {"O": 0.64, "Si": 0.3, "Hf": 0.01, "Ga": 0.01, "Ac": 0.04}, "threshold_shift_V": -1.144, "largest_force_left_eV_per_angstrom": 0.105, "dopants": {"Ac": {"effective_coordination_number": 5.46, "oxygen_bond_angstrom": 2.495, "share_of_its_oxygens_on_Si": 0.46, "share_of_its_oxygens_on_Hf": 0.46}, "Ga": {"effective_coordination_number": 3.95, "oxygen_bond_angstrom": 1.864, "share_of_its_oxygens_on_Si": 0.29, "share_of_its_oxygens_on_Hf": 0.43}}, "Si_O_Si_bridges": 41, "oxygens_on_one_Si": 12, "O_O_bonds": 0}, "HSE06_on_that_structure": {"vacuum_step_hafnia_less_silica_eV": -0.607, "slab_gap_eV": 4.667}, "structure_from_the_learned_potentials": {"cell_angstrom": [10.5, 10.5, 29.0], "elements": "O O Si O Si O Si O O O O Si O Si O O Si O O O O O O Si O O O O Si O O O Si Si Si O O Si O O Si O Si O O Si Si O O Si O Si Si O Si Si O O O O O O O O O O O Si O O Si Si O O Hf Hf O O O Hf Hf O O O O Hf Hf O Hf O Hf Hf O O O O O O O Hf Hf O O O O O O O O O Hf Hf O O O Hf Hf O O Hf O Hf O O O O Hf O Hf Hf O Hf Hf O O O O O Hf O Hf O O O O O Ga O O O Ac Ac O O O O O O Ac Ac Ac Ga O Ac", "tags": "00001100111011010101000000110000100001011011001110101111010001100100101011122122111212212221211121221111211112211212122221222111222112221212122111111111111111111111", "positions_angstrom": [[2.664, 7.051, 7.276], [5.564, 3.476, 7.748], [6.219, 0.589, 6.778], [2.446, 10.055, 8.688], [5.765, 2.908, 11.197], [5.996, 10.145, 13.525], [6.163, 3.412, 6.247], [1.375, 8.033, 5.243], [5.357, 7.658, 14.248], [6.937, 6.96, 9.924], [9.919, 7.117, 12.248], [8.824, 4.387, 7.065], [5.493, 8.3, 11.701], [9.519, 2.288, 14.502], [7.292, 1.156, 7.89], [1.733, 3.678, 12.68], [5.41, 6.345, 5.754], [4.323, 7.375, 9.481], [6.736, 7.254, 5.444], [8.459, 0.53, 10.216], [0.376, 8.959, 7.495], [8.032, 5.595, 7.745], [9.531, 3.603, 8.305], [0.558, 3.048, 8.327], [3.46, 4.846, 8.326], [6.916, 9.828, 6.043], [3.086, 4.562, 15.179], [0.414, 2.896, 15.112], [0.179, 8.973, 5.896], [4.008, 6.889, 5.06], [3.392, 2.081, 8.348], [5.607, 4.732, 5.43], [2.296, 4.986, 11.998], [7.649, 8.38, 6.235], [3.836, 6.4, 8.203], [9.908, 4.815, 5.924], [5.872, 1.86, 5.78], [8.875, 7.007, 13.532], [5.21, 6.528, 7.352], [0.281, 9.601, 10.178], [8.385, 4.292, 12.285], [7.77, 8.082, 7.845], [5.728, 8.074, 10.097], [9.585, 6.803, 9.567], [9.162, 8.438, 5.597], [3.307, 0.58, 7.725], [8.108, 6.828, 8.799], [9.443, 4.784, 11.177], [3.67, 5.563, 12.408], [0.934, 4.253, 5.819], [6.846, 8.324, 18.705], [4.21, 3.451, 8.611], [7.065, 0.53, 9.497], [6.058, 1.513, 10.389], [0.934, 9.601, 8.81], [6.17, 8.589, 13.193], [0.987, 2.714, 5.197], [4.62, 3.566, 10.212], [1.383, 4.032, 7.348], [1.86, 5.415, 5.186], [4.829, 0.07, 7.474], [1.019, 2.825, 9.821], [7.06, 3.894, 11.448], [2.594, 0.757, 6.27], [7.766, 3.491, 6.266], [9.118, 3.06, 13.016], [0.278, 0.039, 5.39], [2.464, 6.873, 5.656], [6.218, 9.559, 9.559], [0.528, 1.597, 7.579], [10.2, 6.185, 10.946], [1.073, 1.298, 6.049], [7.732, 8.115, 13.251], [5.696, 3.61, 16.422], [8.524, 4.975, 19.775], [2.173, 8.612, 23.52], [0.702, 8.615, 22.126], [1.932, 3.405, 20.096], [8.673, 8.623, 21.919], [2.175, 1.61, 23.519], [8.521, 8.759, 19.823], [9.807, 10.429, 20.259], [1.774, 1.722, 18.224], [1.027, 10.363, 23.94], [9.737, 1.672, 18.221], [2.174, 5.108, 23.517], [10.09, 3.361, 22.404], [4.508, 1.584, 18.328], [7.427, 5.114, 23.504], [3.472, 6.861, 23.89], [4.837, 6.863, 22.414], [3.144, 1.624, 19.78], [3.47, 10.361, 23.895], [6.932, 1.497, 18.055], [7.273, 3.274, 19.884], [1.558, 0.173, 12.465], [8.674, 1.613, 21.922], [6.888, 5.386, 18.67], [0.705, 5.111, 22.121], [4.834, 10.362, 22.416], [2.992, 5.108, 19.861], [4.563, 6.836, 20.253], [4.505, 10.325, 20.251], [1.981, 6.923, 19.608], [3.419, 8.616, 21.934], [9.665, 4.836, 18.146], [1.099, 9.658, 16.717], [4.495, 3.36, 20.218], [4.264, 5.031, 18.291], [5.949, 8.614, 22.12], [4.838, 3.362, 22.414], [0.536, 3.318, 18.574], [9.812, 3.333, 20.264], [5.951, 1.611, 22.127], [1.781, 4.839, 17.9], [10.092, 6.863, 22.402], [3.122, 8.545, 19.889], [8.724, 6.866, 23.872], [6.281, 10.36, 23.938], [7.426, 8.614, 23.506], [8.677, 5.114, 21.919], [5.556, 6.81, 18.42], [1.027, 3.363, 23.94], [8.722, 10.365, 23.882], [3.423, 1.609, 21.933], [1.991, 10.187, 19.714], [0.502, 0.043, 18.355], [5.52, 9.901, 16.531], [7.428, 1.611, 23.51], [10.089, 10.365, 22.407], [3.471, 3.358, 23.89], [5.746, 10.32, 18.568], [8.366, 1.586, 19.733], [5.951, 5.114, 22.12], [6.282, 3.366, 23.935], [1.029, 6.86, 23.935], [9.319, 6.858, 20.163], [8.722, 3.364, 23.875], [4.197, 8.447, 15.881], [3.423, 5.108, 21.933], [5.763, 3.312, 18.43], [0.705, 1.614, 22.125], [6.283, 6.864, 23.933], [5.044, 6.568, 16.458], [2.51, 7.186, 16.331], [7.249, 10.413, 20.002], [3.163, 5.478, 16.761], [4.2, 8.564, 18.188], [8.082, 5.519, 13.355], [8.208, 2.477, 15.361], [3.817, 0.462, 12.616], [0.274, 6.935, 17.342], [3.2, 9.365, 14.464], [9.758, 0.786, 13.949], [1.32, 5.834, 11.011], [5.233, 2.654, 12.693], [3.386, 1.782, 14.506], [9.68, 8.878, 18.237], [10.36, 1.327, 11.34], [0.797, 9.484, 14.403], [6.111, 1.469, 15.383], [2.141, 3.082, 14.513], [9.728, 7.264, 14.856], [5.263, 5.098, 14.333]]}, "structure_after_r2SCAN": {"cell_angstrom": [10.5, 10.5, 29.0], "elements": "O O Si O Si O Si O O O O Si O Si O O Si O O O O O O Si O O O O Si O O O Si Si Si O O Si O O Si O Si O O Si Si O O Si O Si Si O Si Si O O O O O O O O O O O Si O O Si Si O O Hf Hf O O O Hf Hf O O O O Hf Hf O Hf O Hf Hf O O O O O O O Hf Hf O O O O O O O O O Hf Hf O O O Hf Hf O O Hf O Hf O O O O Hf O Hf Hf O Hf Hf O O O O O Hf O Hf O O O O O Ga O O O Ac Ac O O O O O O Ac Ac Ac Ga O Ac", "tags": "00001100111011010101000000110000100001011011001110101111010001100100101011122122111212212221211121221111211112211212122221222111222112221212122111111111111111111111", "positions_angstrom": [[2.664, 7.051, 7.276], [5.564, 3.476, 7.748], [6.219, 0.589, 6.778], [2.446, 10.055, 8.688], [5.55, 2.697, 11.15], [5.45, 10.004, 13.496], [6.163, 3.412, 6.247], [1.375, 8.033, 5.243], [4.845, 7.484, 14.126], [6.81, 6.906, 9.887], [9.484, 7.072, 12.245], [8.824, 4.387, 7.065], [5.194, 8.24, 11.602], [8.988, 2.218, 14.461], [7.292, 1.156, 7.89], [1.195, 3.448, 12.606], [5.41, 6.345, 5.754], [4.209, 7.376, 9.448], [6.736, 7.254, 5.444], [8.26, 0.41, 10.259], [0.376, 8.959, 7.495], [8.032, 5.595, 7.745], [9.531, 3.603, 8.305], [0.558, 3.048, 8.327], [3.46, 4.846, 8.326], [6.916, 9.828, 6.043], [2.41, 4.394, 14.936], [-0.096, 2.679, 15.174], [0.179, 8.973, 5.896], [4.008, 6.889, 5.06], [3.392, 2.081, 8.348], [5.607, 4.732, 5.43], [1.88, 4.694, 11.921], [7.649, 8.38, 6.235], [3.836, 6.4, 8.203], [9.908, 4.815, 5.924], [5.872, 1.86, 5.78], [8.312, 6.888, 13.41], [5.21, 6.528, 7.352], [0.242, 9.697, 10.168], [8.046, 4.224, 12.186], [7.77, 8.082, 7.845], [5.608, 8.034, 10.059], [9.469, 6.838, 9.572], [9.162, 8.438, 5.597], [3.307, 0.58, 7.725], [8.02, 6.823, 8.801], [9.097, 4.768, 11.09], [3.319, 5.148, 12.242], [0.934, 4.253, 5.819], [5.755, 8.084, 18.491], [4.21, 3.451, 8.611], [6.922, 0.439, 9.466], [5.794, 1.35, 10.254], [0.914, 9.634, 8.814], [5.687, 8.468, 13.155], [0.987, 2.714, 5.197], [4.522, 3.52, 10.194], [1.383, 4.032, 7.348], [1.86, 5.415, 5.186], [4.829, 0.07, 7.474], [1.047, 2.889, 9.818], [6.9, 3.589, 11.28], [2.594, 0.757, 6.27], [7.766, 3.491, 6.266], [8.862, 3.145, 13.032], [0.278, 0.039, 5.39], [2.464, 6.873, 5.656], [6.123, 9.456, 9.456], [0.528, 1.597, 7.579], [9.909, 6.151, 10.972], [1.073, 1.298, 6.049], [7.272, 8.088, 13.185], [4.899, 3.406, 16.289], [7.452, 4.746, 19.488], [0.941, 8.377, 23.237], [-0.53, 8.38, 21.844], [0.77, 3.187, 19.756], [7.441, 8.388, 21.637], [0.943, 1.375, 23.237], [7.417, 8.53, 19.536], [8.673, 10.216, 19.988], [0.683, 1.477, 17.922], [-0.205, 10.128, 23.658], [8.632, 1.436, 17.903], [0.942, 4.873, 23.235], [8.859, 3.126, 22.122], [3.431, 1.366, 18.109], [6.196, 4.878, 23.221], [2.24, 6.626, 23.607], [3.605, 6.627, 22.132], [1.996, 1.396, 19.481], [2.239, 10.126, 23.612], [5.874, 1.268, 17.836], [6.167, 3.043, 19.649], [1.043, 0.336, 12.549], [7.442, 1.377, 21.639], [5.784, 5.168, 18.5], [-0.526, 4.876, 21.838], [3.603, 10.127, 22.134], [1.859, 4.867, 19.54], [3.396, 6.606, 19.999], [3.344, 10.088, 19.996], [0.875, 6.71, 19.298], [2.187, 8.381, 21.651], [8.589, 4.638, 17.865], [0.107, 9.378, 16.509], [3.312, 3.16, 19.966], [3.195, 4.811, 18.015], [4.717, 8.378, 21.838], [3.606, 3.126, 22.131], [-0.57, 3.094, 18.187], [8.689, 3.079, 19.954], [4.719, 1.375, 21.845], [0.743, 4.611, 17.564], [8.86, 6.628, 22.12], [2.014, 8.332, 19.588], [7.492, 6.63, 23.59], [5.049, 10.125, 23.656], [6.194, 8.379, 23.223], [7.445, 4.879, 21.636], [4.477, 6.587, 18.222], [-0.205, 3.127, 23.658], [7.49, 10.13, 23.6], [2.191, 1.374, 21.651], [0.85, 9.944, 19.431], [-0.607, -0.19, 18.057], [4.618, 9.698, 16.327], [6.197, 1.376, 23.227], [8.857, 10.13, 22.124], [2.239, 3.123, 23.607], [4.647, 10.094, 18.339], [7.271, 1.356, 19.446], [4.719, 4.878, 21.837], [5.05, 3.131, 23.652], [-0.202, 6.625, 23.653], [8.223, 6.633, 19.917], [7.49, 3.129, 23.592], [3.421, 8.215, 15.62], [2.191, 4.873, 21.651], [4.682, 3.098, 18.232], [-0.527, 1.378, 21.842], [5.051, 6.629, 23.651], [4.184, 6.366, 16.256], [1.629, 7.011, 16.032], [6.132, 10.184, 19.756], [2.167, 5.3, 16.46], [3.167, 8.368, 17.93], [7.511, 5.458, 13.126], [7.651, 2.545, 15.242], [3.316, 0.326, 12.487], [-0.683, 6.769, 17.121], [2.515, 9.08, 14.135], [9.115, 0.73, 13.849], [0.989, 5.77, 11.092], [4.994, 2.443, 12.622], [2.993, 1.655, 14.403], [8.55, 8.692, 17.943], [10.037, 1.514, 11.318], [0.105, 9.296, 14.141], [5.6, 1.277, 15.288], [1.609, 2.804, 14.448], [9.058, 7.018, 14.793], [4.731, 4.852, 14.281]]}, "run_times": ["melt and quench of 2 cells with the learned potential PET-MAD, 64 runs (164 atoms): 3,773 to 7,438 s each on 4 vCPUs (AMD EPYC).", "r²SCAN relaxation, 128 runs (164 atoms): 340 to 8,489 s each on 16 vCPUs (AMD EPYC, Intel Xeon).", "HSE06 single point, 4 runs (164 atoms): 819 to 1,460 s each on 16 vCPUs (AMD EPYC)."]}